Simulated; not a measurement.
{"formula": "Mg3ZnS4", "space_group": "P-43m", "property": "infrared spectrum", "method": {"name": "r²SCAN, from the harmonic vibrations at Γ and the Born charges", "program": "dft", "known_error": "In our tests of r²SCAN on 200 measured infrared and Raman lines of 41 crystals, half of the frequencies were within 1.6% and nine in ten within 7%, soft ones worst, but no intensity was compared with a measurement."}, "notes": ["By symmetry, the optical modes are A1 + E, seen in Raman spectra alone; 4T2, seen in both Raman and infrared spectra; and 2T1, seen in neither.", "Only a few kinds of bond are examined in naming a mode's motion, so it may also stretch others.", "The lines are at their harmonic, transverse frequencies. Stability away from Γ wasn't calculated. Intensities are areas, averaged over directions and for a mole of the formula as it's written. A relative one has the largest as 100, and is null where symmetry forbids the line. Only the main shares of the kinetic energy are given.", "The remaining notes are on the crystal's structure and ground state.", "The gap in r²SCAN is typically 20 to 30% too narrow, by our tests."], "caution": "Some of these results are doubtful; see the notes after them.", "values": {"infrared_active_lines": 4, "strongest_line_cm-1": 341, "its_intensity_km_per_mol": 1201, "total_intensity_km_per_mol": 2859, "highest_polar_longitudinal_frequency_cm-1": 423, "lines": [{"frequency_cm-1": 110, "symmetry": "T2", "relative_intensity": 0, "raman_active": true, "kinetic_energy": "Zn 46%, S 30%, Mg 24%"}, {"frequency_cm-1": 128, "symmetry": "T1", "relative_intensity": null, "raman_active": false, "kinetic_energy": "S 50%, Mg 50%"}, {"frequency_cm-1": 257, "symmetry": "T2", "relative_intensity": 41, "raman_active": true, "kinetic_energy": "S 62%, Zn 29%", "motion": "stretches Zn–S"}, {"frequency_cm-1": 296, "symmetry": "E", "relative_intensity": null, "raman_active": true, "kinetic_energy": "S 100%"}, {"frequency_cm-1": 302, "symmetry": "A1", "relative_intensity": null, "raman_active": true, "kinetic_energy": "S 100%", "motion": "stretches Zn–S"}, {"frequency_cm-1": 341, "symmetry": "T2", "relative_intensity": 100, "raman_active": true, "kinetic_energy": "Mg 55%, S 45%", "motion": "stretches Mg–S"}, {"frequency_cm-1": 342, "symmetry": "T1", "relative_intensity": null, "raman_active": false, "kinetic_energy": "Mg 50%, S 50%", "motion": "stretches Mg–S"}, {"frequency_cm-1": 345, "symmetry": "T2", "relative_intensity": 96, "raman_active": true, "kinetic_energy": "Mg 84%, S 16%", "motion": "stretches Mg–S"}]}, "structure": {"cell": {"a": 5.594}, "sites": [["Mg", "3c", 0, 0.5, 0.5], ["Zn", "1a", 0, 0, 0], ["S", "4e", 0.2437, 0.2437, 0.2437]], "relaxed_in": "r²SCAN", "starting_structure": "a calculated one from the Alexandria database"}, "ground_state": {"method": "r²SCAN", "program": "dft", "energy_above_hull_meV_per_atom": 35, "magnetic_order": "none"}, "notes_on_the_results": {"notes": ["The second strongest line, at 345 cm⁻¹, is 96% as strong as the strongest, so a small error could make them change places.", "The Born charges, as means over directions and each element's atoms, are 1.91 for Mg, 1.96 for Zn and −1.92 for S. A flat surface's strongest phonon polariton, at which the permittivity is −1, lies at 408 cm⁻¹."]}, "run_times": {"this_property": ["r²SCAN DFPT Γ-point phonons, permittivity and Born charges with their ground state (8 atoms, 54 k-points, further k-points of its own for the field's response): 38 s on 4 vCPUs (AMD EPYC)."]}}